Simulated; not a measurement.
{"formula": "LaYGeS", "space_group": "R3m", "property": "orbital make-up of the electronic states", "method": {"name": "r²SCAN+rVV10, with Löwdin's projections of the states", "program": "our DFT code", "known_error": "In our tests on 61 crystals, our DFT code and VASP agreed within 0.05 eV on a centre and 1 point on a share nine times in ten, but another choice of orbitals often changes a share by 10 to 60% of itself, and typically moves a centre by 0.1 eV, or by 0.3 for an early metal's d and 0.7 for a metal's p."}, "notes": ["Our DFT code projects the states on free atoms' orbitals, made orthogonal by Löwdin's method, and our own script averages over energy, so counts and shares are approximate.", "A shell's centre is the mean energy of the middle 80% of its filled states, over all its element's atoms, and its marks are the means around their 10% and 90% points. Its count includes its share of the bonds, so a formally empty shell has one too.", "Energies are from the Fermi level, and states are counted down to −12 eV, or −17 for La 5d, Y 4d, Ge 4s, Ge 4p and S 3p. A shell may have gaps between its marks, so its centre is a mean and needn't be a level. Weight in a distant band can pull a mark far out, and the centre too.", "Densities of states are of both spins, and are converged to about 5%, except beside narrow peaks and in dips. Those at the Fermi level are averaged over about 0.1 eV, so beside a steep edge they take in its tail.", "The rest of the states lies in shells that aren't named, such as most elements' outer s, or in no orbital, as between the atoms. Most metals' empty p shells aren't projected on, so their neighbours' counts and shares take in part of that weight.", "The d shells of La and Y are wide enough to take in part of the neighbours' states, so their weight in the filled states and at the Fermi level can be too high.", "The f shell of La is empty in the free atom, so its count is mixed in from other states, and its weight in the filled states and at the Fermi level depends much on the projection."], "values": {"filled_shells": {"La 5d": {"electrons_per_atom": 2.0, "centre_eV": null, "lower_mark_eV": null, "upper_mark_eV": -0.4}, "La 4f": {"electrons_per_atom": 0.2, "centre_eV": -1.6, "lower_mark_eV": -4.6, "upper_mark_eV": -0.3}, "Y 4d": {"electrons_per_atom": 1.9, "centre_eV": null, "lower_mark_eV": null, "upper_mark_eV": -0.4}, "Ge 4s": {"electrons_per_atom": 1.4, "centre_eV": -7.47, "lower_mark_eV": -7.8, "upper_mark_eV": -6.6}, "Ge 4p": {"electrons_per_atom": 3.1, "centre_eV": -1.1, "lower_mark_eV": -2.4, "upper_mark_eV": -0.4}, "S 3p": {"electrons_per_atom": 4.7, "centre_eV": -4.07, "lower_mark_eV": -4.7, "upper_mark_eV": -3.3}}, "states_at_the_fermi_level_per_eV_per_atom": 0.21, "mean_states_per_eV_per_atom_in_ranges_from_the_fermi_level": {"−1.5 to 0 eV": 0.79, "−0.3 to 0 eV": 0.35, "0 to 0.3 eV": 0.17, "0 to 1.5 eV": 0.31}, "shares_at_the_fermi_level_percent": {"Ge 4p": 40, "La 5d": 24, "Y 4d": 22, "S 3p": 6, "La 4f": 5, "the rest": 2}, "states_at_the_fermi_level_per_eV_per_atom_of_its_element": {"La 5d": 0.21, "La 4f": 0.047, "Y 4d": 0.19, "Ge 4s": 0.001, "Ge 4p": 0.35, "S 3p": 0.048}}, "structure": {"cell": {"a": 4.177, "c": 20.433}, "sites": [["La", "3a", 0, 0, 0], ["Y", "3a", 0, 0, 0.5013], ["Ge", "3a", 0, 0, 0.2466], ["S", "3a", 0, 0, 0.7559]], "relaxed_in": "r²SCAN+rVV10", "starting_structure": "a calculated one from the Alexandria database"}, "ground_state": {"method": "r²SCAN+rVV10", "program": "our DFT code", "energy_above_hull_meV_per_atom": 58, "magnetic_order": "none"}, "notes_on_the_results": {"notes": ["Part of La 5d lies far down, among the s bands, which pull its lower mark down to −8.2 eV, and can pull its centre too, which comes out at −2.47 eV, so neither is given as a value.", "Part of Y 4d lies far down, among the s bands, which pull its lower mark down to −8.2 eV, and can pull its centre too, which comes out at −2.43 eV, so neither is given as a value.", "Within 1.5 eV of the Fermi level the density of states, per eV and atom and averaged over about 0.1 eV, is highest (1.26) at −1.10 eV. It stays above half of that from −1.38 to −0.28 eV. Within 1.5 eV of the Fermi level it is lowest (0.16) at +0.20 eV."]}, "run_times": {"this_property": ["Our DFT code, r²SCAN+rVV10 single point with density of states (4 atoms, 10×10×10 k-mesh, 18×18×18 k-mesh for the density of states): 21 s on 16 vCPUs (AMD EPYC)."]}}